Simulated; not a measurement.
{"formula": "Sr3CaSn12", "space_group": "P4/mmm", "property": "optical response and colour of a metal", "method": {"name": "r²SCAN", "program": "dft", "known_error": "In our tests on 21 metals, its reflectance near 633 nm missed the measured one by 4 percentage points in the median, but by 19 to 28 in copper, TiN and AuAl₂, and in an earlier test by 38 in VN."}, "notes": ["The spectrum is that of independent particles, without local fields or spin–orbit coupling. The free electrons' damping isn't calculated, but taken as 0.1 eV. The transitions between bands are smeared by 0.1 eV, and their lifetimes, which would smooth peaks and dips, are left out.", "A reflectance is a flat surface's at normal incidence, and the colour is that of its mirror reflection in daylight. They and ε are means over polarisations. The film is free-standing and has that mean ε, and the sunlight is AM1.5G. The sphere is far smaller than the wavelength, and a value for a range is a mean over photon energy.", "The lowest plasmon is taken as the first energy at which ε₁ rises through zero with an ε₂ under 2, or under 5 if that zero is sharp. The strongest peak of energy loss can lie far higher. Over 8 eV ε₁ often grazes zero, so the plasmon can be many eV wide, and another zero could have counted. Its energy hasn't been tested against measurement.", "The remaining notes are on the crystal's structure and ground state.", "r²SCAN puts grey tin, the reference for Sn, about 0.1 eV per atom too far below white tin, the metal (against the real difference in Mehl et al., arXiv:2010.07168). So a metal's formation energy can be about 0.1 eV too high for each Sn atom, as our fit to measured intermetallics also finds, with a wide scatter. That changes its energy above the hull only where elemental Sn is a competing phase."], "structure": {"cell": {"a": 4.817, "c": 19.297}, "sites": [["Sr", "1a", 0, 0, 0], ["Sr", "2g", 0, 0, 0.2528], ["Ca", "1b", 0, 0, 0.5], ["Sn", "1c", 0.5, 0.5, 0], ["Sn", "1d", 0.5, 0.5, 0.5], ["Sn", "2h", 0.5, 0.5, 0.2524], ["Sn", "4i", 0, 0.5, 0.1264], ["Sn", "4i", 0, 0.5, 0.3794]], "relaxed_in": "r²SCAN", "starting_structure": "a calculated one from the Alexandria database"}, "values": {"unscreened_plasma_energy_of_free_electrons_eV": 4.64, "polarisation_of_plasmon_and_onset": "none, as they are those of the mean ε", "lowest_plasmon_eV": 12.96, "interband_onset_eV": null, "reflectance_percent": {"450 nm": 80, "550 nm": 84, "633 nm": 84, "650 nm": 83}, "permittivity_at_633_nm": {"ε1": -31, "ε2": 20}, "interband_ε2": {"0.5 eV": 182, "0.75 eV": 122, "1 eV": 85, "1.25 eV": 48, "1.5 eV": 38, "2 eV": 18, "3 eV": 5.6, "5 eV": 4.8}, "plasmonic_quality_−ε1/ε2_at_633_nm": 1.6, "colour_CIELAB": {"L*": 93, "a*": -1, "b*": 2, "C*": 3}, "sunlight_absorbed_by_an_opaque_piece_percent": 18, "daylight_through_a_10_nm_film_percent": 19, "width_of_hyperbolic_range_eV": 0.0, "absorption_of_a_small_sphere_in_water_um2_per_um3": {"400 to 700 nm": 8.9, "700 to 1350 nm": 1.8}, "mean_interband_ε2_from_800_to_2500_nm": 87}, "ground_state": {"method": "r²SCAN", "program": "dft", "energy_above_hull_meV_per_atom": 75, "magnetic_order": "none"}, "notes_on_the_results": {"notes": ["With the transitions between bands, the lowest plasmon lies at 12.96 eV, where the mean ε₁ rises through zero and ε₂, with the free electrons' part, is 0.22.", "Up to 8 eV, the mean ε₂ of the transitions between bands has a local peak of 5.5 at 5.5 eV. It is already over 1 at 0.3 eV, the lowest energy that is looked at, so no onset is given. A clear window, in which it stays under 1 just above the plasmon, is looked for only where the plasmon lies under 5 eV.", "The absorption of a small sphere of it in water has no strong, clear peak between 0.5 and 5 eV, but rises to 109 μm² per μm³ by 5 eV. The sphere's plasmon needs ε₁ near −3.5 and a small ε₂."]}, "run_times": {"this_property": ["r²SCAN single point with independent-particle optics (16 atoms, 243 k-points, 248 bands, k·p interpolation between the k-points): 78 s on 16 vCPUs (AMD EPYC)."]}}